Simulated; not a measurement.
{"formula": "Ba2BiSbO6", "space_group": "Pn-3", "property": "Bader charges", "method": {"name": "r²SCAN, with Bader's analysis of the density", "program": "our DFT code", "known_error": "In our tests on over 100 crystals, our DFT code's and VASP's mean charges of an element differed by 0.01 e in the median, and by about 0.3 e at most, in perchlorates, where our DFT code's match a calculation with all the electrons."}, "notes": ["A Bader charge is not an oxidation state: in a salt it's usually smaller, and in an alloy it also counts how the atoms share the space.", "Our own script averages the atoms' charges, and gives any maximum of the density on a bond between two like atoms of a non-metal or metalloid to those atoms.", "The values leave out spin–orbit coupling.", "The remaining notes are on the crystal's structure and ground state.", "With spin–orbit coupling a gap in r²SCAN is usually too narrow, so it needn't be nearer the real one than the gap without."], "caution": "The crystal's structure or ground state is in some doubt; see the notes after the results.", "values": {"mean_charges_e": {"Ba": 1.6, "Bi": 2.01, "Sb": 3.01, "O": -1.37}, "mean_basin_volumes_Å3": {"Ba": 23.5, "Bi": 16.0, "Sb": 8.9, "O": 14.3}}, "structure": {"origin_choice": 2, "cell": {"a": 8.575}, "sites": [["Ba", "2a", 0.25, 0.25, 0.25], ["Ba", "6d", 0.25, 0.75, 0.75], ["Bi", "4b", 0, 0, 0], ["Sb", "4c", 0.5, 0.5, 0.5], ["O", "24h", 0.0142, 0.5153, 0.7682]], "relaxed_in": "r²SCAN", "starting_structure": "a calculated one from the Materials Project"}, "ground_state": {"method": "r²SCAN", "program": "our DFT code", "energy_above_hull_meV_per_atom": 6, "magnetic_order": "none"}, "notes_on_the_results": {"notes": ["The remaining notes are on the crystal's structure and ground state.", "The crystal lies 6 meV per atom above another structure of this formula, a measured one (COD 2100574) in space group R-3.", "The ground state's band edges weren't searched for again with spin–orbit coupling, so its gap with that may be too wide.", "Without spin–orbit coupling, a wide gap in r²SCAN of an oxide of Bi is typically within about 10% of the measured edge of absorption."]}, "run_times": {"this_property": ["Our DFT code, r²SCAN single point with Bader charges (40 atoms, 54 k-points): 75 s on 4 vCPUs (Intel Xeon)."]}}